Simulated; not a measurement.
{"formula": "MgHgSeS", "space_group": "R3m", "property": "lattice thermal conductivity", "of": {"temperature_K": 300}, "method": {"name": "the phonons' Boltzmann equation with three-phonon, four-phonon and isotope scattering, and wave-like tunnelling between branches, on forces from r²SCAN+rVV10", "program": "The DFT code, phono3py 4.13 and FourPhonon 1.3, with our own scripts for the force constants", "known_error": "In our tests near 300 K, some in PBEsol, crystals that were too anharmonic for this method or had imaginary modes came out at 0.3 to 4 times the measured value."}, "notes": ["Mg and Hg are ordered here on sites with like surroundings, over which a real sample may mix them at random. The conductivity is the ordered model's. Scattering by disorder is left out, so the disordered alloy's may be several times lower, above all where it mixes unlike masses.", "Wavevectors q are in the reciprocal axes of the conventional cell.", "The values leave out spin–orbit coupling.", "The remaining notes are on the crystal's structure and ground state.", "Without spin–orbit coupling, a narrow gap in r²SCAN+rVV10 of a compound of Sb, Te, Hg or Tl can be too wide as well as too narrow."], "caution": "Some of these results are doubtful; see the notes after them.", "values": {"conductivity_W_per_m_K": null}, "structure": {"cell": {"a": 4.172, "c": 20.421}, "sites": [["Mg", "3a", 0, 0, 0], ["Hg", "3a", 0, 0, 0.4888], ["Se", "3a", 0, 0, 0.8739], ["S", "3a", 0, 0, 0.3639]], "relaxed_in": "r²SCAN+rVV10", "starting_structure": "a calculated one from the Alexandria database"}, "ground_state": {"method": "r²SCAN+rVV10", "program": "dft", "energy_above_hull_meV_per_atom": 99, "magnetic_order": "none"}, "notes_on_the_results": {"notes": ["The conductivity isn't settled, since at 300 K the calculated widths of its phonons are on average 8.4% of their frequencies, and we trust this perturbation theory only up to 8%. Without four-phonon scattering, whose calculated rates are unsure once they are so high, the mean width would be 4.5%. The fitted force constants give no imaginary phonon.", "The solution itself came to 1.61 W/(m K), as a mean over directions. That and the figures below may be far off, and count as no values. In our tests, crystals that were too anharmonic mostly came out at 0.4 to 0.9 times their measured conductivities, but CuI at 4 times. The force constants were fitted to the forces in 150 randomly displaced supercells, with Born charges found by perturbation theory with r²SCAN.", "By direction, the solution came to 2.12 W/(m K) in the plane of a and b, and 0.58 along c.", "The heat capacity is 1.50 MJ/(m³ K). In displacements as large as classical thermal motion's, the cubic forces are 24% of the harmonic ones. The strongest bonds set that figure, which says little of a loosely held atom. Over all the modes, most of which carry little heat, the phonons' widths are on average 8.4% of their frequencies, and would be 4.5% without four-phonon scattering. Four-phonon collisions make 38% of the scattering of those that carry the heat.", "Half of the heat is carried by phonons below 97 cm⁻¹, and nine tenths below 203, in a spectrum that reaches 349. Half is carried by free paths of over 6.5 nm, in modes that hold 4.5% of the heat capacity. Half is carried by phonons that are faster than 2.7 km/s, and half by those that live longer than 2.3 ps. These medians follow whichever modes still carry the heat, so more scattering can raise them. Those figures are of the mean over directions. In the worst one, half of the heat is carried by modes that hold 0.48% of the heat capacity, and the carriers' velocities have a median component that way of 1.2 km/s, and their lifetimes a median of 3.6 ps. In the best, those are 2.7%, 2.4 km/s and 2.2 ps.", "By frequency, in steps of 50 cm⁻¹ from zero, the shares of the heat are 19, 36, 27, 7, 5 and 2%, with 4% above 300. By branch, counted from the lowest at each wavevector, the first 6 carry 5, 9, 8, 37, 23 and 2%, and the other 6 together 16%.", "These are the 8 modes with the largest shares of the heat on this mesh of 3,249 wavevectors, each with its number of equivalent wavevectors, its frequency, speed and lifetime, and their joint share: branch 2 at q = (1/19, 0, 0), ×6, 8 cm⁻¹, 1.9 km/s, 91 ps, 2.9%; branch 3 at q = (1/19, 0, 0), ×6, 18 cm⁻¹, 3.0 km/s, 15 ps, 1.2%; branch 1 at q = (1/19, 0, 0), ×6, 7 cm⁻¹, 1.4 km/s, 73 ps, 1.1%; branch 5 at q = (1/19, 2/19, 2/3), ×12, 94 cm⁻¹, 5.1 km/s, 3.1 ps, 0.9%; branch 5 at q = (1/19, 2/19, 1), ×12, 97 cm⁻¹, 4.9 km/s, 3.2 ps, 0.9%; branch 5 at q = (1/19, 2/19, 1/3), ×12, 91 cm⁻¹, 5.2 km/s, 2.8 ps, 0.8%; branch 5 at q = (2/19, 1/19, 0), ×12, 89 cm⁻¹, 5.2 km/s, 2.6 ps, 0.8%; branch 5 at q = (2/19, 1/19, 1), ×12, 95 cm⁻¹, 4.8 km/s, 3.0 ps, 0.8%. The modes nearest Γ also stand for the longer waves that the mesh misses, so their shares, and those of the lowest frequencies, depend on the mesh. The four-phonon rates are sampled at random, so the lifetime and share of a mode that is scattered mostly that way can be far off.", "It would be 77% higher without four-phonon scattering, 1% higher with one isotope of each element, and 2% lower by relaxation times, which treat every collision as resisting the flow. The rise without four-phonon scattering is more than those collisions' share suggests, partly since it rests on modes with little other scattering, which are sampled coarsely. Tunnelling between modes gives 8% of it, or 0.13 W/(m K), which is left out of the shares of the heat above. Our own correction for the longest sound waves, which phono3py's mesh samples poorly, gives 3% of the conductivity. In grains of 100 nm, whose walls scatter every phonon, it is 1.46 W/(m K), or 91% as much. Of the heat in those grains, tunnelling aside, half is carried below 99 cm⁻¹ and nine tenths below 208, and the lowest three branches carry 19%. With the bulk crystal's tunnelling, the conductivity within such a grain is 1.94 W/(m K) along a, 1.94 along b and 0.49 along c. Tunnelling isn't calculated again for the mean values without four-phonon scattering, with one isotope of each element and in grains, but is held at 0.13 W/(m K).", "By the fitted force constants, the lowest optical mode at Γ is 37 cm⁻¹, moving the atoms mostly perpendicular to c, with 45% of its kinetic energy on S, 35% on Mg and 20% on Hg; and the lowest mode of the waves that double the cell, at q = (0, 1/2, 1), is 8 cm⁻¹, moving the atoms mostly perpendicular to c, with 82% of its kinetic energy on Hg and 18% on Se. Under 40 cm⁻¹ the fit can be off by tens of cm⁻¹, and can hide a weak instability.", "At 300 K its phonons are strongly damped. Heat then also shifts their frequencies, which is left out, and can change the value by a third or more.", "In its harmonic spectrum, by frozen waves, a mode at Γ or on the zone's boundary is too soft, beside the calculation's noise, to be sure of its frequency or that it's real."]}, "run_times": {"this_property": ["Drawing of randomly displaced supercells: 2 s on 4 vCPUs (Intel Xeon).", "r²SCAN+rVV10 single point, 62 runs: from 9 s (32 atoms, 2×2×2 k-mesh) to 29 s (32 atoms, 24 k-points) on 16 vCPUs (AMD EPYC), summing to 13 min.", "r²SCAN+rVV10 single point, 92 runs: from 8 s (16 atoms, 2×2×2 k-mesh) to 29 s (28 atoms, 8 k-points) on 4 vCPUs (AMD EPYC), summing to 29 min.", "r²SCAN DFPT permittivity and Born charges with their ground state (4 atoms, 392 k-points, further k-points of its own for the field's response): 20 s on 16 vCPUs (AMD EPYC).", "phono3py and FourPhonon, phonon Boltzmann transport with three-phonon scattering and randomly sampled four-phonon processes, after a fit of force constants to given forces (4 atoms, 3,249 three-phonon q-points): 2.9 min on 16 vCPUs (AMD EPYC).", "Together these used 6.4 vCPU-hours."]}}